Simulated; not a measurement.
{"defect": "a vacancy of O", "place": "0.4 Å into the amorphous SiO₂ from interface 1, strained Si₀.₇₅Ge₀.₂₅(001) under SiO₂", "stack": "SiO₂ on strained Si₀.₇₅Ge₀.₂₅(001)", "series": ["the O vacancy in a stack of SiO₂ on strained Si₀.₇₅Ge₀.₂₅(001), by its depth at interface 1, strained Si₀.₇₅Ge₀.₂₅(001) under SiO₂"], "model": "The clean cell has 208 atoms and is 10.9 × 10.9 Å in the plane. It repeats 18 Å of Si₀.₇₅Ge₀.₂₅ and 12 Å of amorphous SiO₂, with no vacuum. In the plane the Si₀.₇₅Ge₀.₂₅ has r²SCAN's lattice constant of Si (a = 5.444 Å). The alloy is ordered, but its atoms that bond to the film's anions are all Si, and so are those that bear H. Its band edges are those of a 16-atom cell of another order, which in r²SCAN lay within 0.06 eV (about 10% of the gap) of the mean of six random 64-atom ones. The film is one small, fully bonded network of about 2.2 g/cm³, which stands in for the glass. The channel's atoms with one, two and three bonds to O number 2, 5 and 2 at interface 1, and 2, 5 and 0 at interface 2. The cell has the bonds of a model of SiO₂ on Si(001). That is one of 48 networks that were annealed by switching bonds under a model of springs, with six H atoms on chosen sorts of site. The learned potential PET-MAD relaxed the lowest, and r²SCAN chose among eight for a low energy, a clean gap, a small field in the channel and a usual density. The cell was aged until 47 anneals and pushes with PET-MAD proposed nothing that r²SCAN put 0.01 eV lower. r²SCAN then relaxed its atoms and its period. A real interface has many local structures, and this is only one. The disorder of so small a cell leaves a built-in field of about 0.5 V/nm in the film, in HSE06, which shifts its levels with depth. The alloy's order has two planes of pure Si and two of half Ge in turn, which a trend with depth will follow. The three planes beside interface 2 have no Ge.", "method": "Plane-wave PAW DFT in our DFT code, with waves that fade out about a cutoff of 510 eV and end at 561, the one k-point (¼, ¼, ¼) and 0.01 eV of Gaussian smearing. The meta-GGA r²SCAN and the screened hybrid HSE06 each relaxed all the atoms, at a fixed lattice. The learned potential PET-MAD, which knows no charge, relaxed 46 starts near this site and proposed 16 forms. Rough neutral single points, and then the relaxed states' orbitals, suggested which charges could be stable with the Fermi level between about -1.6 and 2.5 eV on HSE06's scale below. No charge past ±4 was tried, nor past ±2 in a cell that differs from the clean one only by an O atom or an added H. r²SCAN relaxed the likeliest forms, and some that were built by rule, with the charge +2, +1 or 0. In each charge that it held, it also relaxed any new form among the lowest two that another learned potential found from those forms and 32 or more distortions. That search had two rounds, whose starts and forms are counted together, repeats included. The second had more and other distortions, and handed up to twice as many forms to r²SCAN. HSE06 relaxed the lowest of them and further starts, with the charge +2, +1 or 0. Each charge's lowest state was then solved again, in every functional, with a free spin and a search for lower electronic states. A charge counts only if it stays at the defect. Its periodic images are removed by this study's own solution of Komsa and Pasquarello's model, with a Gaussian charge and a fitted dipole between layers of calculated permittivity, lined up at the far atoms. As a check, HSE06 relaxed each state again in a cell of twice the area, without that search. A layer's band edges are calculated apart, in the same functional on a k-mesh, and lined up by the potential at its inner atoms. They are the bulk material's, and lack a thin layer's confinement, though a monolayer's are those of the lone sheet. A crystal's have r²SCAN's shift from spin–orbit coupling, which nothing else has, and a glass's lie in the tails of its bands. No energy has vibrations or temperature.", "known_errors": "Against 10 measured levels of dangling bonds at Si and SiC under SiO₂, HSE06 was 0.58 eV off on average (28% of the gap). That failed our check, as it did no better between like cases than predicting no change. On Si its +1/0 levels were on average 0.31 eV too low (28%), and its 0/−1 levels 0.13 eV too high (12%). On SiC those of a C adatom over a second-layer C, which may not be the measured centre, were 2.01 eV too high (62%). Against 46 measured levels of main-group defects in bulk crystals, placed in the middle of such stacks' channels, HSE06 gave a value for 43, and was 0.13 eV off on average (7% of the gap). That missed our marks, but beat predicting no change between like cases. Against 24 measured levels of transition metals placed likewise, HSE06 was 0.18 eV off on average (13% of the gap). That passed our check. Against 9 measured levels in insulators, which are less surely assigned, HSE06 gave a value for 7, and was 0.54 eV off on average (8% of the insulator's calculated gap), mostly too low. That missed our marks, but beat predicting no change between like cases. Against 36 measured valence offsets at insulators, HSE06 was 0.73 eV off on average (36% of their size), mostly too low. That missed our marks, but beat predicting no change between like cases. HSE06's isotropic hyperfine couplings were a median of 22% from 9 measured ones. That missed our marks, but beat predicting no change between like cases. A 4×4 k-mesh moved r²SCAN's formation energies of seven defects by up to 0.03 eV (about 1%) in a stack on Si that is 12 Å wide, and a Si vacancy's by 0.18 eV (about 5%) in one of 11 Å. The search for forms had one round unless the method says two, and it can miss a lower one, above all in a glass. After one round, a harder search put some charge over 0.1 eV lower in r²SCAN in 18 of 70 random defects, by 0.55 eV on average (19% of those formation energies) and up to 1.3. After two, a third round did so in 8 of 50 others, by 0.47 eV on average (23% of those formation energies) and up to 1.0. A state with fewer than two unpaired electrons had our DFT code's light search for lower electronic states, and its standard one lowered none of 180 such states. In 139 defects, VASP's r²SCAN levels on the same structures differed by 0.02 eV on average (0.8% of the first layer's HSE06 gap).", "notes": ["The defect may have further levels in its own layer's wider gap, since a charge whose orbital lies in the bands of Si₀.₇₅Ge₀.₂₅ can't be kept on it here.", "At a level outside the gap of Si₀.₇₅Ge₀.₂₅, one of the two charges would in time give its carrier to those bands. It stays at the defect here, since this thin cell's gap is wider or its own atoms hold it."], "conventions": "Edges, levels and orbitals count from each functional's own valence edge of Si₀.₇₅Ge₀.₂₅, where that layer comes nearest to the defect. A formation energy has the Fermi level there, and exchanges atoms with O₂ molecules. Atoms keep their numbers in the clean stack. The near atoms' places count from the defect's centre, with z across the layers. Each is at its periodic image nearest that, so a bond may cross the cell's edge. An IAO charge is an atom's charge in our DFT code's intrinsic atomic orbitals. A distortion includes any shift of whole layers against each other, which so small a cell can exaggerate.", "the_site_in_the_clean_stack_in_HSE06": {"atoms": [{"atom": "O203", "bonds_angstrom": ["Si 1.609", "Si 1.627"], "bond_angles_degrees": [155.4], "iao_charge": -0.91}], "distances_between_its_neighbours_angstrom": [3.16]}, "band_edges_eV": {"HSE06": {"Si₀.₇₅Ge₀.₂₅": {"valence": 0.0, "conduction": 0.91}, "amorphous SiO₂": {"valence": -3.77, "conduction": 3.7}}, "HISS": {"Si₀.₇₅Ge₀.₂₅": {"valence": 0.0, "conduction": 1.17}, "amorphous SiO₂": {"valence": -4.29, "conduction": 4.25}}, "TASK": {"Si₀.₇₅Ge₀.₂₅": {"valence": 0.0, "conduction": 0.84}, "amorphous SiO₂": {"valence": -3.59, "conduction": 4.9}}, "r²SCAN": {"Si₀.₇₅Ge₀.₂₅": {"valence": 0.0, "conduction": 0.57}, "amorphous SiO₂": {"valence": -3.17, "conduction": 3.19}}, "G₀W₀ from HSE06, in the bulk crystal, on HSE06's scale, with no like correction to the defect's levels": {"known_error": "G₀W₀'s edges aren't shown to be better than the hybrids'. It has no vertex terms or vibrations, its gap of Si is 1.41 eV, or 26% over the 1.12 measured at room temperature, and a start from r²SCAN made seven crystals' gaps 6 to 15% narrower.", "Si₀.₇₅Ge₀.₂₅": {"valence": -0.55, "conduction": 0.63}}}, "lowest held charges as the Fermi level rises through the gap of Si₀.₇₅Ge₀.₂₅": {"HSE06": ["0"], "HISS": ["0"], "TASK": ["0"], "r²SCAN": ["0"]}, "charge_transition_levels": [{"charges": "+2/+1", "eV": {"HSE06": -0.03, "HISS": 0.07, "TASK": -0.22, "r²SCAN": -0.29}, "against Si₀.₇₅Ge₀.₂₅": {"under the valence edge": ["HSE06", "TASK", "r²SCAN"], "in the gap": ["HISS"]}, "in_HSE06": {"both_charges_can_be_the_lowest": false, "note": "The two charges differ in their bonds, so the distortion and any relaxation energy include that rebonding, which may have a barrier.", "from the edges of Si₀.₇₅Ge₀.₂₅, eV": {"over_valence": -0.03, "under_conduction": 0.94}, "from the edges of amorphous SiO₂, eV": {"over_valence": 3.74, "under_conduction": 3.73}, "at the fixed atoms of charge +2": {"vertical_level_eV": 0.39, "relaxation_energy_eV": 0.42}, "eV in a cell of twice the area": -0.19}}, {"charges": "+2/0", "eV": {"HSE06": -1.4, "HISS": -1.27, "TASK": -1.77, "r²SCAN": -1.59}, "against Si₀.₇₅Ge₀.₂₅": {"under the valence edge": ["HSE06", "HISS", "TASK", "r²SCAN"]}, "in_HSE06": {"both_charges_can_be_the_lowest": true, "mass_weighted_distortion_angstrom_root_u": 12.9, "note": "The two charges differ in their bonds, so the distortion and any relaxation energy include that rebonding, which may have a barrier.", "from the edges of Si₀.₇₅Ge₀.₂₅, eV": {"over_valence": -1.4, "under_conduction": 2.31}, "from the edges of amorphous SiO₂, eV": {"over_valence": 2.38, "under_conduction": 5.1}, "eV in a cell of twice the area": -1.39}}, {"charges": "+1/0", "eV": {"HSE06": -2.76, "HISS": -2.6, "TASK": -3.32, "r²SCAN": -2.89}, "against Si₀.₇₅Ge₀.₂₅": {"under the valence edge": ["HSE06", "HISS", "TASK", "r²SCAN"]}, "in_HSE06": {"both_charges_can_be_the_lowest": false, "mass_weighted_distortion_angstrom_root_u": 18.6, "note": "The two charges differ in their bonds, so the distortion and any relaxation energy include that rebonding, which may have a barrier.", "from the edges of Si₀.₇₅Ge₀.₂₅, eV": {"over_valence": -2.76, "under_conduction": 3.68}, "from the edges of amorphous SiO₂, eV": {"over_valence": 1.01, "under_conduction": 6.46}, "at the fixed atoms of charge +1": {"vertical_level_eV": 0.92, "relaxation_energy_eV": 3.69}, "eV in a cell of twice the area": -2.58}}], "U = E(q+1) + E(q−1) − 2E(q), in eV, by q": {"+1": {"HSE06": -2.74, "HISS": -2.66, "TASK": -3.1, "r²SCAN": -2.6}}, "charge_states": [{"charge": "+2", "formation_energy_eV": {"HSE06": 7.62, "HISS": 7.78, "r²SCAN": 8.22}, "in_HSE06": {"net_spin_moment_mu_B": 0, "atoms": [{"atom": "Si123", "bonds_angstrom": {"O171": 1.552, "O188": 1.553, "O152": 1.557}, "bond_angles_degrees": [117.2, 118.5, 124.1], "iao_charge": 1.88, "iao_charge_in_the_clean_stack": 1.83}, {"atom": "Si98", "bonds_angstrom": {"O208": 1.618, "Ge95": 2.256, "Si90": 2.295}, "bond_angles_degrees": [110.7, 118.5, 130.4], "iao_charge": 0.74, "iao_charge_in_the_clean_stack": 1.08}], "distances_across_the_defect_angstrom": {"Si123–Si98": 4.26}, "largest_move_of_a_host_atom_angstrom": {"within 5 Å": 0.59, "beyond": 0.21}, "localised_orbitals": [{"eV": 0.3, "spin": "both", "filling": 0.0, "share_on_the_near_atoms": 0.57, "largest_shares": {"Si98": 0.27, "Ge95": 0.09, "Si84": 0.07, "Si79": 0.06}}], "included_correction_for_periodic_images_eV": 0.27, "near_atoms_angstrom": {"O188": [0.58, -0.67, 1.96], "Si123": [1.81, -0.74, 1.01], "Si98": [-1.02, 0.77, -1.8], "O208": [-1.99, 1.63, -0.84], "O171": [1.93, -1.98, 0.09], "O152": [2.76, 0.49, 0.96], "Ge95": [1.0, 1.62, -2.34], "O108": [-2.64, -1.34, -0.98], "Si127": [-0.41, -1.56, 2.98], "Si90": [-2.09, -1.11, -2.56], "O157": [-1.87, -0.95, 2.82], "O200": [-0.2, 3.57, 1.47], "Ge103": [2.02, 3.21, -0.76], "Si101": [2.36, -2.88, -1.28], "Si125": [3.13, 2.13, 1.15], "O172": [-0.36, -3.09, 2.46], "Si85": [2.02, 0.06, -3.9]}}, "change of HSE06's formation energy in a cell of twice the area, eV": 0.03, "higher_forms_without_the_electronic_search": {"HSE06": [{"eV_higher": 0.09, "net_spin_moment_mu_B": 0, "new_bonds_angstrom": {"Si123–O173": 1.9}}], "r²SCAN": [{"eV_higher": 0.09, "net_spin_moment_mu_B": 0, "new_bonds_angstrom": {"Si123–O173": 1.9}}]}}, {"charge": "+1", "formation_energy_eV": {"HSE06": 7.59, "HISS": 7.85, "r²SCAN": 7.93}, "in_HSE06": {"net_spin_moment_mu_B": 1, "atoms": [{"atom": "Si123", "bonds_angstrom": {"O171": 1.58, "O152": 1.596, "O188": 1.602, "O173": 1.919}, "bond_angles_degrees": [101.3, 102.5, 106.9, 109.4, 117.5, 119.7], "iao_charge": 1.82, "iao_charge_in_the_clean_stack": 1.83}, {"atom": "Si98", "bonds_angstrom": {"O208": 1.656, "Si90": 2.294, "Ge95": 2.318}, "bond_angles_degrees": [105.1, 109.9, 115.2], "iao_charge": 0.54, "iao_charge_in_the_clean_stack": 1.08}], "distances_across_the_defect_angstrom": {"Si123–Si98": 4.66}, "new_bonds_angstrom": {"Si123–O173": 1.92}, "largest_move_of_a_host_atom_angstrom": {"within 5 Å": 1.57, "beyond": 0.69}, "hirshfeld_spins": {"Si98": 0.56}, "hyperfine_couplings_MHz": [{"atom": "Si98", "isotope": "Si-29", "isotropic": -433.2, "principal_values": [-560.8, -371.1, -367.9]}, {"atom": "O208", "isotope": "O-17", "isotropic": -36.4, "principal_values": [-50.5, -29.7, -29.0]}, {"atom": "Si84", "isotope": "Si-29", "isotropic": -26.0, "principal_values": [-34.1, -22.7, -21.3]}, {"atom": "Si90", "isotope": "Si-29", "isotropic": -14.9, "principal_values": [-30.0, -8.8, -5.7]}], "localised_orbitals": [{"eV": -0.69, "spin": "up", "filling": 1.0, "share_on_the_near_atoms": 0.51, "largest_shares": {"Si98": 0.29, "Ge95": 0.07, "Si90": 0.05}}, {"eV": 0.96, "spin": "down", "filling": 0.0, "share_on_the_near_atoms": 0.57, "largest_shares": {"Si98": 0.31, "Si90": 0.08, "Ge95": 0.06}}], "included_correction_for_periodic_images_eV": 0.09, "near_atoms_angstrom": {"Si98": [-0.84, 0.47, -1.2], "O208": [-1.97, 1.55, -0.68], "O188": [1.17, -1.07, 2.23], "Ge95": [0.81, 1.57, -2.4], "O171": [2.31, -2.06, 0.17], "O157": [-1.62, -0.8, 2.6], "Si123": [2.57, -1.22, 1.48], "O108": [-2.8, -1.43, -0.92], "Si90": [-2.01, -1.11, -2.39], "Si127": [-0.24, -1.58, 2.94], "O152": [3.27, 0.22, 1.37], "Ge103": [2.08, 2.92, -0.73], "O200": [-0.11, 3.52, 1.5], "Si125": [3.27, 1.88, 1.24], "O172": [-0.47, -3.12, 2.45], "Si101": [2.46, -2.91, -1.24], "Si85": [1.97, 0.06, -3.89], "O173": [3.93, -2.26, 2.34]}}, "change of HSE06's formation energy in a cell of twice the area, eV": -0.14}, {"charge": "0", "formation_energy_eV": {"HSE06": 4.83, "HISS": 5.25, "r²SCAN": 5.04}, "in_HSE06": {"net_spin_moment_mu_B": 0, "atoms": [{"atom": "Si123", "bonds_angstrom": {"O188": 1.621, "O171": 1.633, "O152": 1.646, "Ge95": 2.409}, "bond_angles_degrees": [101.0, 104.9, 106.2, 112.5, 116.0, 116.4], "iao_charge": 1.49, "iao_charge_in_the_clean_stack": 1.83}, {"atom": "Si98", "bonds_angstrom": {"O208": 1.663, "Ge95": 2.295, "Si90": 2.349, "Si84": 2.387}, "bond_angles_degrees": [99.7, 105.7, 108.3, 113.8, 114.4, 114.5], "iao_charge": 0.56, "iao_charge_in_the_clean_stack": 1.08}, {"atom": "Si84", "bonds_angstrom": {"Si92": 2.33, "Si76": 2.333, "Si79": 2.372, "Si98": 2.387}, "bond_angles_degrees": [93.2, 97.6, 103.2, 109.4, 112.6, 139.4], "iao_charge": -0.09, "iao_charge_in_the_clean_stack": 0.02}, {"atom": "Ge95", "bonds_angstrom": {"Si98": 2.295, "Si123": 2.409, "Ge103": 2.45, "Si85": 2.474}, "bond_angles_degrees": [93.4, 97.7, 109.2, 117.3, 119.7, 120.5], "iao_charge": -0.21, "iao_charge_in_the_clean_stack": -0.18}], "distances_across_the_defect_angstrom": {"Si123–Si98": 4.02}, "new_bonds_angstrom": {"Si84–Si98": 2.39, "Ge95–Si123": 2.41}, "broken_bonds_angstrom": {"Si84–Ge95": 3.8}, "largest_move_of_a_host_atom_angstrom": {"within 5 Å": 1.44, "beyond": 0.37}, "included_correction_for_periodic_images_eV": 0.0, "near_atoms_angstrom": {"O188": [0.49, -0.51, 1.55], "Si123": [1.71, -0.41, 0.48], "Ge95": [1.28, 0.88, -1.5], "Si98": [-0.9, 1.11, -2.16], "O208": [-1.92, 1.72, -0.99], "O171": [2.1, -1.96, 0.15], "Si127": [-0.28, -1.42, 2.66], "O108": [-2.6, -1.25, -1.09], "O152": [2.88, 0.49, 1.2], "O157": [-1.8, -0.94, 2.7], "Si90": [-1.99, -0.92, -2.62], "O172": [-0.21, -2.99, 2.25], "Ge103": [2.11, 3.04, -0.67], "O200": [-0.2, 3.56, 1.46], "Si101": [2.41, -2.88, -1.18], "Si125": [3.25, 2.09, 1.26], "Si85": [2.01, 0.02, -3.7], "Si84": [-0.98, 2.68, -3.96], "Si92": [-2.26, 4.2, -2.75], "Si76": [-2.27, 1.4, -5.43], "Si79": [0.48, 4.07, -5.21]}}, "change of HSE06's formation energy in a cell of twice the area, eV": 0.05, "higher_forms_without_the_electronic_search": {"HSE06": [{"eV_higher": 0.17, "net_spin_moment_mu_B": 0, "new_bonds_angstrom": {"Si98–Si123": 2.46}}], "r²SCAN": [{"eV_higher": 0.11, "net_spin_moment_mu_B": 0, "new_bonds_angstrom": {"Si98–Si123": 2.46}}, {"eV_higher": 0.55, "net_spin_moment_mu_B": 0, "new_bonds_angstrom": {"Si84–Si98": 2.36, "Si90–Ge95": 2.44, "Ge95–Si123": 2.44, "Si98–Ge103": 2.45}, "broken_bonds_angstrom": {"Si84–Ge95": 3.82, "Si90–Si98": 3.64, "Ge95–Ge103": 3.76}}, {"eV_higher": 3.15, "net_spin_moment_mu_B": 0, "new_bonds_angstrom": {"Si123–O173": 1.97}}]}}], "to_add_to_HSE06's_formation_energies_eV": {"with O from amorphous SiO₂ that is in equilibrium with the element Si": -4.29}, "agreement_of_the_functionals": {"formation_energies_of_one_sign": "3 of 3"}, "run_times": ["r²SCAN relaxation in our DFT code, 17 runs (207 to 208 atoms): 37 to 279 s each on 16 vCPUs (AMD EPYC, Intel Xeon, Intel Xeon 6975P-C, Intel Xeon Platinum 8488C).", "search of the defect's forms with the learned potential PET-MAD, 2 runs (207 atoms): 144 to 182 s each on 16 vCPUs (Intel Xeon).", "r²SCAN single point with a search for lower states in our DFT code, 5 runs (207 to 208 atoms): 97 to 253 s each on 16 vCPUs (AMD EPYC, Intel Xeon).", "r²SCAN rough single points on the proposed forms in our DFT code, 3 runs (207 atoms): 53 to 67 s each on 16 vCPUs (AMD EPYC).", "relaxations with a learned potential, and not DFT, 6 runs (207 atoms): 6 to 10 s each on one shared H100.", "HSE06 relaxation in our DFT code, 7 runs (207 to 208 atoms): 221 to 856 s each on 16 vCPUs (AMD EPYC, Intel Xeon, Intel Xeon Platinum 8488C).", "HSE06 single point with a search for lower states in our DFT code (208 atoms): 34 s on one H100.", "HSE06 single point with a search for lower states in our DFT code, 5 runs (207 atoms): 460 to 792 s each on 32 vCPUs (AMD EPYC, AMD EPYC 9755).", "HISS single point with a search for lower states in our DFT code, 3 runs (207 atoms): 461 to 783 s each on 32 vCPUs (AMD EPYC, Intel Xeon).", "HISS single point with a search for lower states in our DFT code (208 atoms): 58 s on one H200.", "TASK single point with a search for lower states in our DFT code, 4 runs (207 to 208 atoms): 91 to 276 s each on 16 vCPUs (AMD EPYC, Intel Xeon, Intel Xeon 6975P-C).", "HSE06 relaxation in our DFT code (416 atoms): 40 s on one H200.", "HSE06 relaxation in our DFT code, 2 runs (415 atoms): 727 to 1,377 s each on 32 vCPUs (AMD EPYC 9755, Intel Xeon).", "HSE06 relaxation in our DFT code (415 atoms): 64 s on one H100."]}